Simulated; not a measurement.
{"title": "The residual resistivity of RuAl (CsCl type) with Pt on sites of Ru, 2.8 for each 100 of all its sites, which is 6% of its Ru sites", "composition, at.%": {"Ru": 47.2, "Al": 50.0, "Pt": 2.8}, "the perfect crystal": "RuAl (CsCl type), Pm-3m (221)", "series": ["The residual resistivity of RuAl (CsCl type) with Pt on sites of Ru", "The residual resistivity of RuAl (CsCl type) with defects, about 3 for each 100 of all the crystal's sites", "The residual resistivity of aluminides with Pt on sites of the other element, about 3 for each 100 of all the crystal's sites"], "method": "The Kubo–Greenwood formula, summed by our own script on the levels and velocities of plane-wave PAW DFT in VASP 6.6.1, in r²SCAN, PBEsol and LDA, all on structures that PBEsol relaxed at 400 eV on 2×2×2 k-points. Each method has one self-consistent run on each cell, on 8 other inequivalent k-points, at 400 eV, with a Gaussian smearing of 0.1 eV and the PBE PAW datasets Al, Ru and Pt. The runs have no spin, and no moments were tried. A periodic cell conducts perfectly by itself, so each one's conductivity, as a mean over directions, was summed with an added scattering rate η of 0.1 to 0.5 eV (a Lorentzian's half width), and fitted to 1/(ρ + aη) + cη. The result is the cells' mean ρ, and the extrapolation is our own. The atoms are at rest, so it leaves out phonons, as well as grain boundaries, surfaces, spin–orbit coupling and localisation beyond the cell.", "structures found by": "Three supercells of different shapes each had 106 Ru and 106 Al sites. In each, 6 random Ru atoms were replaced by Pt. Each cell was shaken and relaxed on the learned potential PET-MAD, and PBEsol then relaxed its atoms and its cell. The disorder is frozen in, and wasn't annealed. We didn't calculate whether the crystal would hold so much, or would hold it in this form, so a real film may instead have other defects, clusters or a second phase.", "our tests": "We compared about 680 of our results with about 3 defects for each 100 sites, in PBEsol, with the dilute limit by another method and program, which they needn't match exactly. In hosts with ample carriers, about 530 defects with no spin gave a median of 0.99 times that limit, with four fifths between 0.78 and 1.22 times, and all between 0.3 and 2.5. Another 70 weak scatterers, whose limit is under 5 µΩ·cm, gave 0.8 to 2.3 times, and 34 that were run with spin 0.2 to 1.9. In semimetals and other hosts with few carriers, 46 gave 0.1 to 3.3 times. That leaves out the cases that we call unresolved and ten whose guests lay in another place, and no larger amount was compared. The functionals share these errors, so their spread is no bound on them.", "lab check": "This method narrowly passed its lab check on crystals. r²SCAN (or PBEsol, for three with moments) was off by a factor of 1.32 on average, where our limit for passing is 1.35, against the measured residual resistivities of 21 crystals with 2 to 26% of vacancies or solutes. It gave 0.6 to 1.3 times the measured value, but 3.5 times for one nitride whose perfect crystal is unstable. It put in the right order all ten pairs that differ only in amount, and whose measured values differ by over 20%. None had interstitials or exchanged atoms, and none was of NiAl, TiN, Ru, Mo, Rh or Ir.", "results": {"r²SCAN": {"the residual resistivity, in µΩ·cm": 3.9, "the same from each cell alone, µΩ·cm": [4.0, 3.7, 4.1], "the same from η of 0.2 to 0.6 eV, µΩ·cm": 4.3, "the same for the perfect crystal, which should give zero, µΩ·cm": 0.2, "states at the Fermi level, per eV and atom": 0.72, "the perfect crystal's states there": 0.78}, "PBEsol": {"the residual resistivity, in µΩ·cm": 4.1, "the same from each cell alone, µΩ·cm": [4.2, 3.6, 4.5], "the same from η of 0.2 to 0.6 eV, µΩ·cm": 4.6, "the same for the perfect crystal, which should give zero, µΩ·cm": 0.2, "states at the Fermi level, per eV and atom": 0.75, "the perfect crystal's states there": 0.81}, "LDA": {"the residual resistivity, in µΩ·cm": 4.1, "the same from each cell alone, µΩ·cm": [4.2, 3.6, 4.4], "the same from η of 0.2 to 0.6 eV, µΩ·cm": 4.6, "the same for the perfect crystal, which should give zero, µΩ·cm": 0.2, "states at the Fermi level, per eV and atom": 0.75, "the perfect crystal's states there": 0.81}}, "the methods' range, as % of their mean": 5, "the resistivity over the number of defects for each 100 of all the sites, µΩ·cm": {"r²SCAN": 1.4, "PBEsol": 1.4, "LDA": 1.4}, "the relaxed cells, in PBEsol": {"density, g/cm³": 8.37, "the perfect crystal's density, g/cm³": 8.06, "swelling over the perfect crystal with as many sites, % by volume (unsure by 0.5 points or more)": 0.3, "the largest principal strain of any cell against the perfect crystal, at equal volumes, % (unsure by up to 2 points)": 0.1, "rms move of the atoms from their sites, Å": 0.03, "shortest and typical distance from an atom of the first element to the nearest of the second, Å": {"Pt–Pt": [2.97, 4.67], "Pt–Ru": [2.93, 2.95], "Pt–Al": [2.58, 2.61], "Ru–Ru": [2.95, 2.97], "Ru–Al": [2.54, 2.56], "Al–Al": [2.88, 2.94]}}, "the first cell": {"vectors, Å": [[-0.004, -11.914, 5.96], [2.976, -5.959, -11.926], [14.898, 2.985, 2.983]], "atoms, Å": [["Al", 4.44, -10.46, -7.48], ["Al", 4.47, -16.38, -4.48], ["Al", 4.43, -13.42, -4.44], ["Al", 4.47, -13.4, -1.49], ["Al", 4.41, -10.43, -4.42], ["Al", 4.48, -10.43, -1.49], ["Al", 4.44, -10.4, 1.46], ["Al", 4.44, -10.39, 4.5], ["Al", 4.46, -7.38, -7.46], ["Al", 4.43, -7.42, -4.44], ["Al", 4.48, -7.45, -1.5], ["Al", 4.47, -7.45, 1.49], ["Al", 4.5, -7.47, 4.43], ["Al", 4.47, -4.48, -7.45], ["Al", 4.46, -4.47, -4.47], ["Al", 4.47, -4.46, -1.49], ["Al", 4.46, -4.46, 1.5], ["Al", 7.49, -10.42, -7.51], ["Al", 4.44, -13.42, 1.47], ["Al", 4.45, -1.51, -1.45], ["Al", 4.44, -1.51, 1.47], ["Al", 7.41, -16.35, -4.51], ["Al", 7.48, -13.44, -4.43], ["Al", 7.44, -13.41, -1.49], ["Al", 7.5, -10.43, -4.42], ["Al", 7.44, -10.43, -1.5], ["Al", 7.47, -10.4, 1.45], ["Al", 7.47, -10.4, 4.5], ["Al", 7.44, -7.44, -7.46], ["Al", 7.48, -7.41, -4.45], ["Al", 7.44, -7.44, -1.5], ["Al", 7.45, -7.45, 1.48], ["Al", 7.44, -7.44, 4.47], ["Al", 10.42, -13.4, -4.47], ["Al", 7.42, -4.45, -7.42], ["Al", 7.45, -4.46, -4.47], ["Al", 7.45, -4.46, -1.5], ["Al", 7.45, -4.46, 1.49], ["Al", 10.41, -10.42, -7.45], ["Al", 7.47, -13.43, 1.46], ["Al", 7.47, -1.51, -1.46], ["Al", 7.48, -1.51, 1.46], ["Al", 10.44, -7.48, -7.43], ["Al", 7.48, -10.39, 7.42], ["Al", 10.43, -13.41, -1.49], ["Al", 10.41, -10.43, -4.48], ["Al", 10.42, -10.42, -1.5], ["Al", 10.42, -10.42, 1.49], ["Al", 10.42, -10.42, 4.47], ["Al", 10.42, -7.44, -4.48], ["Al", 10.43, -7.44, -1.5], ["Al", 10.42, -7.45, 1.49], ["Al", 10.43, -7.44, 4.47], ["Al", 13.4, -13.39, -4.48], ["Al", 10.47, -4.45, -7.43], ["Al", 10.44, -4.47, -4.47], ["Al", 10.44, -4.46, -1.5], ["Al", 10.42, -4.47, 1.49], ["Al", 10.42, -4.47, 4.47], ["Al", 10.43, -1.48, -4.46], ["Al", 10.43, -1.48, -1.5], ["Al", 10.42, -1.48, 1.5], ["Al", 13.4, -7.45, -7.45], ["Al", 10.42, 1.5, 1.5], ["Al", 13.4, -13.4, -1.49], ["Al", 13.4, -10.42, -4.47], ["Al", 13.4, -10.42, -1.49], ["Al", 13.4, -10.43, 1.49], ["Al", 13.4, -10.43, 4.47], ["Al", 13.42, -7.44, -4.47], ["Al", 13.41, -7.44, -1.5], ["Al", 13.41, -7.45, 1.49], ["Al", 13.4, -7.45, 4.47], ["Al", 13.4, -7.44, 7.45], ["Al", 13.41, -4.47, -7.45], ["Al", 13.39, -4.5, -4.5], ["Al", 13.38, -4.49, -1.47], ["Al", 13.41, -4.46, 1.48], ["Al", 13.4, -4.46, 4.47], ["Al", 16.38, -10.41, -4.47], ["Al", 13.38, -1.45, -4.49], ["Al", 13.37, -1.45, -1.46], ["Al", 13.41, -1.48, 1.49], ["Al", 13.37, -1.51, 4.44], ["Al", 13.41, 1.5, 1.5], ["Al", 16.35, -4.43, -7.48], ["Al", 16.38, -13.4, -1.49], ["Al", 16.38, -10.42, -1.49], ["Al", 16.37, -10.43, 1.5], ["Al", 1.48, -13.41, 1.49], ["Al", 16.36, -7.46, -4.44], ["Al", 16.39, -7.44, -1.5], ["Al", 1.48, -10.43, -1.49], ["Al", 1.49, -10.43, 1.49], ["Al", 1.49, -10.42, 4.46], ["Al", 16.39, -4.46, -4.47], ["Al", 16.41, -4.49, -1.47], ["Al", 1.47, -7.44, -1.5], ["Al", 1.48, -7.44, 1.49], ["Al", 4.42, -13.42, -7.5], ["Al", 16.4, -1.47, -4.5], ["Al", 1.51, -4.44, -4.44], ["Al", 1.47, -4.47, -1.48], ["Al", 1.52, -4.51, 1.47], ["Al", 1.49, -1.48, -1.48], ["Al", 4.5, -7.41, -10.46], ["Ru", 14.88, -2.96, 5.95], ["Ru", 14.89, -8.92, 8.94], ["Ru", 2.97, -14.9, -5.97], ["Ru", 2.97, -14.9, -2.98], ["Ru", 2.99, -11.92, -5.96], ["Ru", 2.96, -11.93, -2.97], ["Ru", 2.97, -11.92, 0.0], ["Ru", 2.99, -11.91, 2.98], ["Ru", 3.0, -8.94, -5.98], ["Ru", 2.97, -8.94, -2.96], ["Ru", 2.97, -8.93, -0.02], ["Ru", 2.97, -8.94, 2.97], ["Ru", 2.97, -5.97, -8.96], ["Ru", 2.96, -5.95, -5.96], ["Ru", 2.97, -5.94, -2.96], ["Ru", 2.99, -5.97, -0.01], ["Ru", 2.98, -5.96, 3.0], ["Ru", 2.97, -2.99, -5.97], ["Ru", 2.99, -2.97, -2.96], ["Ru", 2.96, -2.99, 0.0], ["Ru", 2.98, 0.02, -0.01], ["Ru", 5.94, -14.85, -5.97], ["Ru", 5.95, -14.9, -2.98], ["Ru", 5.95, -11.92, -3.0], ["Ru", 5.96, -11.92, 0.01], ["Ru", 5.93, -8.94, -8.92], ["Ru", 5.96, -8.93, -3.01], ["Ru", 5.96, -8.93, -0.01], ["Ru", 5.97, -8.96, 2.96], ["Ru", 5.96, -8.93, 5.96], ["Ru", 5.98, -5.95, -8.95], ["Ru", 5.96, -5.97, -5.95], ["Ru", 5.96, -5.95, -2.98], ["Ru", 5.96, -5.95, 0.0], ["Ru", 5.97, -5.96, 2.96], ["Ru", 5.95, -2.98, -5.95], ["Ru", 5.96, -2.96, -2.98], ["Ru", 5.96, -2.98, 0.0], ["Ru", 5.96, -2.95, 2.97], ["Ru", 5.96, 0.0, 0.0], ["Ru", 8.94, -14.92, -2.97], ["Ru", 8.91, -11.92, -5.96], ["Ru", 8.94, -11.93, -2.97], ["Ru", 8.94, -11.91, -0.01], ["Ru", 8.92, -11.91, 2.98], ["Ru", 8.91, -8.94, -5.96], ["Ru", 8.95, -8.93, -2.97], ["Ru", 8.94, -8.92, -0.02], ["Ru", 8.94, -8.93, 2.98], ["Ru", 8.95, -8.91, 5.96], ["Ru", 8.94, -5.95, -5.98], ["Ru", 8.95, -5.94, -2.97], ["Ru", 8.93, -5.95, -0.01], ["Ru", 8.93, -5.95, 2.98], ["Ru", 8.95, -2.98, -5.97], ["Ru", 8.94, -2.98, -2.98], ["Ru", 8.96, -2.99, 0.0], ["Ru", 8.94, -2.98, 2.98], ["Ru", 8.94, 0.0, 0.0], ["Ru", 11.92, -14.89, -2.98], ["Ru", 11.9, -11.91, -5.96], ["Ru", 11.91, -11.91, -2.98], ["Ru", 11.9, -11.9, -0.01], ["Ru", 11.91, -11.91, 2.98], ["Ru", 11.92, -8.94, -5.95], ["Ru", 11.92, -8.93, -2.99], ["Ru", 11.92, -8.93, 0.0], ["Ru", 11.91, -8.93, 2.98], ["Ru", 11.92, -8.93, 5.96], ["Ru", 11.9, -5.96, -8.94], ["Ru", 11.92, -5.97, -5.97], ["Ru", 11.92, -5.96, -2.98], ["Ru", 11.91, -5.96, 0.01], ["Ru", 11.92, -5.95, 2.98], ["Ru", 11.92, -5.95, 5.96], ["Ru", 11.93, -2.96, -5.95], ["Ru", 11.94, -2.97, -2.98], ["Ru", 11.91, -2.97, 0.01], ["Ru", 11.9, -2.99, 2.97], ["Ru", 11.91, 0.02, 0.01], ["Ru", 11.91, 0.0, 2.98], ["Ru", 14.88, -14.88, -2.99], ["Ru", 14.89, -11.91, -2.98], ["Ru", 14.89, -11.91, -0.01], ["Ru", 14.89, -11.92, 2.99], ["Ru", 14.89, -8.93, -5.96], ["Ru", 14.89, -8.94, -2.97], ["Ru", 14.89, -8.93, 0.0], ["Ru", 14.89, -8.93, 2.98], ["Ru", 14.9, -8.93, 5.96], ["Ru", 14.91, -5.96, -5.97], ["Ru", 14.9, -5.94, -2.98], ["Ru", 14.89, -5.96, 0.0], ["Ru", 14.89, -5.96, 2.98], ["Ru", 14.88, -5.96, 5.95], ["Ru", 14.89, -2.97, -5.95], ["Ru", 14.89, -2.97, -0.02], ["Ru", 14.89, -2.98, 2.98], ["Ru", 14.89, 0.01, 0.01], ["Ru", 14.89, 0.01, 3.0], ["Pt", 2.98, -8.94, -8.96], ["Pt", 5.96, -11.92, -5.95], ["Pt", 5.96, -11.91, 2.98], ["Pt", 5.95, -8.95, -5.96], ["Pt", 8.94, -5.95, -8.96], ["Pt", 14.89, -2.97, -2.97]]}, "run_times": ["relaxations with the learned potential PET-MAD, and not DFT, 4 runs (212 atoms): 28 to 31 s each on 4 vCPUs (AMD EPYC).", "PBEsol relaxation, in VASP, 4 runs (212 atoms): 563 to 918 s each on 32 vCPUs (AMD EPYC).", "r²SCAN single point with optical matrix elements, in VASP, 6 runs (212 atoms): 1,811 to 3,036 s each on 32 vCPUs (AMD EPYC).", "PBEsol single point with optical matrix elements, in VASP, 6 runs (212 atoms): 965 to 2,113 s each on 32 vCPUs (AMD EPYC, Intel Xeon).", "LDA single point with optical matrix elements, in VASP, 6 runs (212 atoms): 1,646 to 3,509 s each on 32 vCPUs (AMD EPYC, Intel Xeon)."]}